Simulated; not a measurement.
{"formula": "YAlH6", "space_group": "R-3m", "property": "refractive index and optical absorption", "method": {"name": "r²SCAN by independent particles, moved to HSE06's gap, without excitons, local fields, phonons or spin–orbit coupling", "program": "dft", "known_error": "In our tests on 54 crystals with direct gaps over 1.2 eV, it missed the refractive index measured below the gap by 3% on average, while Abbe numbers were about a quarter too high, and absorption near the edge was often only half the measured."}, "notes": ["The onsets share the error of HSE06's gap. In our tests on 150 semiconductors to which it gave 1 to 4 eV, HSE06 missed the measured gap by 0.3 eV on average, and was up to about 1 eV too narrow in ionic ones.", "Coordinates of k are in the reciprocal axes of the conventional cell.", "The remaining notes are on the crystal's structure and ground state.", "The gap in r²SCAN is typically 20 to 30% too narrow, by our tests."], "values": {"refractive_index_at_long_wavelengths": 2.35, "electronic_permittivity": 5.53, "refractive_index_at_589_nm": 2.48, "birefringence_at_long_wavelengths": 0.004, "birefringence_at_589_nm": 0.006, "abbe_number": 14, "onset_of_direct_absorption_at_1_per_μm_eV": 3.77, "onset_above_band_gap_eV": 0.7, "onset_of_direct_absorption_at_10_per_μm_eV": 4.11, "direct_absorption_at_589_nm_per_μm": 0, "efficiency_of_an_ideal_solar_cell_0.5_μm_thick_by_direct_absorption_percent": 0.3}, "structure": {"cell": {"a": 6.248, "c": 5.988}, "sites": [["Y", "3a", 0, 0, 0], ["Al", "3b", 0, 0, 0.5], ["H", "18h", 0.1215, 0.8785, 0.6819]], "relaxed_in": "r²SCAN", "starting_structure": "a guess, made by putting other elements into another crystal's structure, and relaxing or resizing it with learned potentials"}, "ground_state": {"method": "r²SCAN", "program": "dft", "energy_above_hull_meV_per_atom": 36, "magnetic_order": "none"}, "notes_on_the_results": {"notes": ["Every transition is moved up by 0.57 eV, which makes the least direct gap 3.77 eV, as in HSE06. The band gap in HSE06 is 3.07 eV, and without phonons nothing is absorbed between the two.", "The transition across r²SCAN's least direct gap, at a point near k = (0.39, 0.39, 0), is weak: its Kane energy 2|p|²/m is 0.88 eV, as a mean over polarisations (1.3 across c and 0.13 along c). The first transition at that point whose mean Kane energy is 1 eV or more lies 1.02 eV higher.", "Some polarisation reaches 1 per μm at 3.77 eV, and at 4.10 eV all of them do, a spread of 0.33 eV. By axis, it is first reached at 3.77 eV across c and 4.10 eV along c.", "Up to 11 eV, the mean ε₂, smoothed by 0.1 eV, has peaks of 11 at 4.9 eV, 8.1 at 6.2 eV and 5.5 at 7.9 eV.", "Sunlight (AM1.5G) offers 1.5 mA/cm² above the band gap of 3.07 eV, of which a film 500 nm thick on a mirror, with no reflection at its front, absorbs 0.1 by direct transitions. With only the radiative loss of a perfect absorber with that gap, a film's efficiency would be 0.3%. With so indirect a gap a real film also absorbs with a phonon's help, as silicon does, and could be far more efficient."]}, "run_times": {"this_property": ["HSE06 single point with band energies (8 atoms, 175 k-points, bands at 5 k-points): 12 s on 16 vCPUs (Intel Xeon).", "r²SCAN single point with independent-particle optics (8 atoms, 7×7×7 k-mesh, 34 bands, k·p interpolation between the k-points): 20 s on 4 vCPUs (Intel Xeon).", "r²SCAN single point with independent-particle optics (8 atoms, 7×7×7 k-mesh, 1 k-point for the optics, 17 empty bands): 4 s on 4 vCPUs (Intel Xeon).", "Together these used 4.8 vCPU-minutes."]}}